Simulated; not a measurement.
{"formula": "SrTa2S6", "space_group": "C2/m", "property": "refractive index and optical absorption", "method": {"name": "r²SCAN+rVV10 by independent particles, moved to HSE06's gap, without excitons, local fields, phonons or spin–orbit coupling", "program": "dft", "known_error": "In our tests on 54 crystals with direct gaps over 1.2 eV, it missed the refractive index measured below the gap by 3% on average, while Abbe numbers were about a quarter too high, and absorption near the edge was often only half the measured."}, "notes": ["The onsets share the error of HSE06's gap. In our tests on 150 semiconductors to which it gave 1 to 4 eV, HSE06 missed the measured gap by 0.3 eV on average, and was up to about 1 eV too narrow in ionic ones.", "The remaining notes are on the crystal's structure and ground state.", "The gap in r²SCAN+rVV10 is typically 20 to 30% too narrow, by our tests."], "values": {"refractive_index_at_long_wavelengths": 2.72, "electronic_permittivity": 7.42, "refractive_index_at_589_nm": 3.23, "refractive_index_at_589_nm_by_polarisation": {"nearly perpendicular to the ab plane": 2.95, "at 9° from a": 3.35, "along b": 3.38}, "birefringence_at_long_wavelengths": 0.203, "birefringence_at_589_nm": 0.433, "abbe_number": null, "onset_of_direct_absorption_at_1_per_μm_eV": 2.2, "onset_above_band_gap_eV": 0.22, "onset_of_direct_absorption_at_10_per_μm_eV": 2.48, "direct_absorption_at_589_nm_per_μm": 0, "efficiency_of_an_ideal_solar_cell_0.5_μm_thick_by_direct_absorption_percent": 16.3}, "structure": {"cell": {"a": 11.876, "b": 4.669, "c": 9.033, "beta": 114.69}, "sites": [["Sr", "2a", 0, 0, 0], ["Ta", "4i", 0.1775, 0, 0.6224], ["S", "4i", 0.0078, 0, 0.68], ["S", "4i", 0.3066, 0, 0.4485], ["S", "4i", 0.3261, 0, 0.8805]], "relaxed_in": "r²SCAN+rVV10", "starting_structure": "a calculated one from the Alexandria database"}, "ground_state": {"method": "r²SCAN+rVV10", "program": "dft", "energy_above_hull_meV_per_atom": 101, "magnetic_order": "none"}, "notes_on_the_results": {"notes": ["Every transition is moved up by 0.55 eV, which makes the least direct gap 2.18 eV, as in HSE06. The band gap in HSE06 is 1.98 eV, and without phonons nothing is absorbed between the two.", "The transition across r²SCAN+rVV10's least direct gap, at Γ, is weak: its Kane energy 2|p|²/m is 0.93 eV, as a mean over polarisations. The first transition at that point whose mean Kane energy is 1 eV or more lies 0.58 eV higher.", "Some polarisation reaches 1 per μm at 2.18 eV, and at 2.46 eV all of them do, a spread of 0.29 eV. The first polarisation lies along b and the last at 44° from c, 90° apart.", "Up to 9 eV, the mean ε₂, smoothed by 0.1 eV, has peaks of 12 at 3.4 eV, 5.7 at 5.5 eV and 5.9 at 7.7 eV.", "The mean index rises by 0.6225 from 656 to 486 nm, for an Abbe number of 3.6, which doesn't count, since the crystal absorbs at or near those wavelengths.", "Sunlight (AM1.5G) offers 15.0 mA/cm² above the band gap of 1.98 eV, of which a film 500 nm thick on a mirror, with no reflection at its front, absorbs 10.6 by direct transitions. With only the radiative loss of a perfect absorber with that gap, a film's efficiency would be 16.3%."]}, "run_times": {"this_property": ["HSE06 single point with band energies (9 atoms, 81 k-points, bands at 10 k-points): 17 s on 16 vCPUs (AMD EPYC).", "r²SCAN+rVV10 single point with independent-particle optics (9 atoms, 72 k-points, 36-point k-mesh for the optics, 93 bands, k·p interpolation between the k-points): 44 s on 4 vCPUs (AMD EPYC).", "r²SCAN+rVV10 single point with independent-particle optics (9 atoms, 72 k-points, 1 k-point for the optics, 32 empty bands): 24 s on 4 vCPUs (AMD EPYC).", "Together these used 9.1 vCPU-minutes."]}}